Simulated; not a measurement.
{"formula": "C3H8BrNPd", "space_group": "P2_1/c", "property": "Bader charges", "method": {"name": "r²SCAN+rVV10, with Bader's analysis of the density", "program": "our DFT code", "known_error": "In our tests on over 100 crystals, our DFT code's and VASP's mean charges of an element differed by 0.01 e in the median, and by about 0.3 e at most, in perchlorates, where our DFT code's match a calculation with all the electrons."}, "notes": ["Sites are numbered by element in the order of the structure's list, and are given only where an element's atoms differ by 0.05 e or more.", "A Bader charge is not an oxidation state: in a salt it's usually smaller, and in an alloy it also counts how the atoms share the space.", "Our own script averages the atoms' charges, and gives any maximum of the density on a bond between two like atoms of a non-metal or metalloid to those atoms.", "The remaining notes are on the crystal's structure and ground state.", "In a crystal of molecules, the gap in r²SCAN+rVV10 was typically 35 to 45% narrower than by G₀W₀ in our tests."], "structure": {"cell": {"a": 5.877, "b": 11.173, "c": 10.171, "beta": 117.05}, "sites": [["N", "4e", 0.2595, 0.1463, 0.4178], ["H", "4e", 0.1574, 0.2185, 0.3588], ["H", "4e", 0.1775, 0.1154, 0.4806], ["H", "4e", 0.1873, 0.0707, 0.9855], ["H", "4e", 0.2112, 0.6473, 0.5427], ["H", "4e", 0.4409, 0.1732, 0.4869], ["H", "4e", 0.3018, 0.5829, 0.2237], ["H", "4e", 0.5382, 0.6267, 0.6926], ["H", "4e", 0.4837, 0.2092, 0.1836], ["Pd", "4e", 0.2761, 0.0166, 0.2696], ["C", "4e", 0.3451, 0.0357, 0.085], ["C", "4e", 0.3547, 0.5869, 0.6196], ["C", "4e", 0.5088, 0.1132, 0.1977], ["Br", "4e", 0.0667, 0.6396, 0.8566]], "relaxed_in": "r²SCAN+rVV10", "starting_structure": "a measured one from the Crystallography Open Database"}, "values": {"mean_charges_e": {"N": -1.13, "H": 0.2, "Pd": 0.45, "C": -0.12, "Br": -0.6}, "charges_of_unlike_sites_e": {"H1": 0.43, "H2": 0.42, "H3": 0.08, "H4": 0.07, "H5": 0.42, "H6": 0.08, "H7": 0.07, "H8": 0.06, "C1": -0.07, "C2": -0.15, "C3": -0.13}, "mean_basin_volumes_Å3": {"N": 15.3, "H": 5.3, "Pd": 21.0, "C": 10.9, "Br": 37.4}}, "ground_state": {"method": "r²SCAN+rVV10", "program": "our DFT code", "energy_above_hull_meV_per_atom": 161, "magnetic_order": "none"}, "run_times": {"this_property": ["Our DFT code, r²SCAN+rVV10 single point with Bader charges (56 atoms, 72 k-points): 31 s on 16 vCPUs (AMD EPYC)."]}}